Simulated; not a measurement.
{"formula": "ThV2O6", "space_group": "C2/m", "property": "Bader charges", "method": {"name": "r²SCAN+U (U = 1 eV on V), with Bader's analysis of the density", "program": "our DFT code", "known_error": "In our tests on over 100 crystals, our DFT code's and VASP's mean charges of an element differed by 0.01 e in the median, and by about 0.3 e at most, in perchlorates, where our DFT code's match a calculation with all the electrons."}, "notes": ["A Bader charge is not an oxidation state: in a salt it's usually smaller, and in an alloy it also counts how the atoms share the space.", "Our own script averages the atoms' charges, and gives any maximum of the density on a bond between two like atoms of a non-metal or metalloid to those atoms.", "The values leave out spin–orbit coupling.", "The remaining notes are on the crystal's structure and ground state.", "r²SCAN+U can choose the wrong magnetic order, or give one to a crystal that really has none.", "A U can give moments to a compound with one d electron that really has none, as it does the metal SrVO₃, and VO₂, whose ions really pair.", "With a U, an order of the d orbitals can distort a crystal far more than it really does."], "caution": "The crystal's structure or ground state is in some doubt; see the notes after the results.", "values": {"mean_charges_e": {"Th": 2.89, "V": 2.22, "O": -1.22}, "mean_basin_volumes_Å3": {"Th": 18.1, "V": 6.8, "O": 13.1}}, "structure": {"cell": {"a": 4.934, "b": 8.974, "c": 4.987, "beta": 91.82}, "sites": [["Th", "2a", 0, 0, 0], ["V", "4h", 0, 0.339, 0.5], ["O", "4i", 0.3687, 0, 0.7174], ["O", "8j", 0.1887, 0.1818, 0.2865]], "relaxed_in": "r²SCAN+U (U = 1 eV on V)", "starting_structure": "a guess, made by putting other elements into another crystal's structure, and relaxing or resizing it with learned potentials"}, "ground_state": {"method": "r²SCAN+U", "program": "our DFT code", "energy_above_hull_meV_per_atom": 26, "magnetic_order": "ferromagnetic", "kind_of_order_is_decided_in_this_method": false}, "notes_on_the_results": {"notes": ["The remaining notes are on the crystal's structure and ground state.", "The crystal's relaxation began in space group P-31m with 9 atoms in the primitive cell, and didn't keep that symmetry.", "Learned potentials relaxed some other structures of this formula and put them higher, and DFT didn't calculate them, so one may still be lower.", "The magnetic order is undecided, since the lowest states are too close to rank with confidence."]}, "run_times": {"this_property": ["Our DFT code, r²SCAN+U single point with Bader charges (9 atoms, 360 k-points, spin-polarised): 22 s on 16 vCPUs (Intel Xeon)."]}}